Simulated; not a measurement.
{"formula": "CeAmIn6", "space_group": "P4/mmm", "property": "Bader charges", "method": {"name": "r²SCAN, with Bader's analysis of the density", "program": "our DFT code", "known_error": "In our tests on over 100 crystals, our DFT code's and VASP's mean charges of an element differed by 0.01 e in the median, and by about 0.3 e at most, in perchlorates, where our DFT code's match a calculation with all the electrons."}, "notes": ["Sites are numbered by element in the order of the structure's list, and are given only where an element's atoms differ by 0.05 e or more.", "A Bader charge is not an oxidation state: in a salt it's usually smaller, and in an alloy it also counts how the atoms share the space.", "Our own script averages the atoms' charges, and gives any maximum of the density on a bond between two like atoms of a non-metal or metalloid to those atoms.", "The values leave out spin–orbit coupling.", "The remaining notes are on the crystal's structure and ground state.", "Nearly all the compounds of Am from which the hull is built are copies of like elements' compounds, so a missing competing phase is likelier than usual.", "r²SCAN leaves the 4f electron of trivalent Ce at the Fermi level, which can make an insulator a metal. A partly filled 4f shell has several states in r²SCAN, and a calculation can end in one that is up to 0.1 eV per atom above the lowest.", "A partly filled 5f shell has several states in r²SCAN, and a calculation can end in one that is up to 0.1 eV per atom above the lowest, with another gap and another ranking of the magnetic orders. In our tests, r²SCAN's volumes for metals with moments on americium ran from 4 to 15% too large. In our tests against measurement, r²SCAN bound trivalent americium too weakly, by about 0.8 eV for each Am atom, and tetravalent by 0.4. So it can make americium divalent where it really isn't.", "The ground state's moments on americium are the spins alone, without the orbital moments that spin–orbit coupling brings. In trivalent americium, the usual kind, the orbital moment cancels the spin, so americium may really have no moment.", "r²SCAN can give a metal moments that are too large, or that the real one lacks, and can choose the wrong order."], "caution": "Some of these results are doubtful; see the notes after them.", "structure": {"cell": {"a": 4.686, "c": 9.364}, "sites": [["Ce", "1a", 0, 0, 0], ["Am", "1b", 0, 0, 0.5], ["In", "1c", 0.5, 0.5, 0], ["In", "1d", 0.5, 0.5, 0.5], ["In", "4i", 0, 0.5, 0.2526]], "relaxed_in": "r²SCAN", "starting_structure": "a guess, made by putting other elements into another crystal's structure, with its cell estimated from like compounds, by learned potentials and a fit to DFT's volumes"}, "values": {"mean_charges_e": null}, "ground_state": {"method": "r²SCAN", "program": "our DFT code", "energy_above_hull_meV_per_atom": 0, "magnetic_order": "antiferromagnetic"}, "notes_on_the_results": {"notes": ["A run for this analysis departs from the ground state's: a moment differs by 1.97 μB. So one of the two isn't converged, or they are in different states. For that reason its figures, which follow, don't count as the crystal's values.", "Bader charges, in e, as each element's mean: Ce +1.20, Am +0.98 and In −0.36.", "Where an element's atoms differ, their charges by site are: In1 −0.41, In2 −0.31 and In3 −0.36.", "The atoms' regions have mean volumes, in Å³, of: Ce 22.8, Am 23.1 and In 26.6.", "The remaining notes are on the crystal's structure and ground state.", "Spin–orbit coupling, which is left out, splits the 5f bands of americium, and DFT can miss strong correlation in them, so the real states at the Fermi level may be quite different."]}, "run_times": {"this_property": ["Our DFT code, r²SCAN single point with Bader charges (16 atoms, 243 k-points, spin-polarised): 84 s on 16 vCPUs (AMD EPYC)."]}}